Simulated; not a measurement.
{"formula": "ZnS", "space_group": "P6_3mc", "property": "electronic permittivity and Born charges", "method": {"name": "HSE06 perturbation theory, with the ions held, on the structure from r²SCAN", "program": "dft", "known_error": "In our tests of HSE06 on 19 crystals without moments, the electronic permittivity was typically 2% from the measured one, and at worst 35% too low."}, "notes": ["Those differ slightly, which adds to the error of any difference between the runs, and can by itself fail a check.", "The indices and the reflectance, at normal incidence, hold well below the gap and above the vibrations, and the polarisability is by Clausius and Mossotti's relation. A single permittivity is a mean over directions, and the single index and the reflectance follow from the mean electronic permittivity. The principal indices are listed lowest first, and the birefringence is their spread.", "Tensors have x along a and y in the plane of a and b, and a Born tensor is that of the atom at its site's listed position, with a row for each direction of the field. An element's sites are numbered in the structure's order.", "The structure's stability wasn't tested in HSE06.", "The remaining notes are on the crystal's structure and ground state.", "The gap in r²SCAN is typically 20 to 30% too narrow, by our tests."], "caution": "Some of these results are doubtful; see the notes after them.", "values": {"electronic_permittivity": 5.13, "refractive_index": 2.27, "principal_refractive_indices": [2.264, 2.264, 2.27], "birefringence": 0.006, "reflectance_below_the_gap": 0.15, "electronic_polarisability_Å3_per_formula_unit": 5.42, "electronic_permittivity_tensor": [[5.12, 0, 0], [0, 5.12, 0], [0, 0, 5.15]], "born_charges_e": [{"site": "Zn1", "mean": 2.0, "tensor": [[2.0, 0, 0], [0, 2.0, 0], [0, 0, 2.01]]}, {"site": "Zn2", "mean": 2.01, "tensor": [[2.0, 0, 0], [0, 2.0, 0], [0, 0, 2.01]]}, {"site": "Zn3", "mean": 1.99, "tensor": [[1.97, 0, 0], [0, 1.97, 0], [0, 0, 2.04]]}, {"site": "Zn4", "mean": 1.99, "tensor": [[1.99, 0, 0], [0, 1.99, 0], [0, 0, 2.0]]}, {"site": "S1", "mean": -2.0}, {"site": "S2", "mean": -2.0, "tensor": [[-1.98, 0, 0], [0, -1.98, 0], [0, 0, -2.02]]}, {"site": "S3", "mean": -2.0}, {"site": "S4", "mean": -2.0, "tensor": [[-1.98, 0, 0], [0, -1.98, 0], [0, 0, -2.03]]}]}, "measured": ["Measured on ZnS (phase not stated): electronic permittivity 5.13 (square of refractive index).", "Measured on ZnS (F-43m): electronic permittivity 5.13.", "Measured on ZnS (phase not stated): electronic permittivity 5.2.", "Measured on ZnS (zincblende, F-43m): refractive index 2.36 (single crystal, n0).", "Measured on ZnS (zincblende, F-43m): refractive index 2.25 (at 10600 nm).", "Measured on ZnS (phase not stated): refractive index 2.37 (bulk value).", "Measured on ZnS (wurtzite, P63mc): size of the birefringence 0.004 (single crystal, at 1400 nm).", "Measured on ZnS (wurtzite, P63mc): size of the birefringence 0.02."], "structure": {"cell": {"a": 3.81, "c": 24.913}, "sites": [["Zn", "2a", 0, 0, 0], ["Zn", "2b", "1/3", "2/3", 0.1249], ["Zn", "2b", "1/3", "2/3", 0.3751], ["Zn", "2b", "1/3", "2/3", 0.75], ["S", "2a", 0, 0, 0.0937], ["S", "2b", "1/3", "2/3", 0.2186], ["S", "2b", "1/3", "2/3", 0.4688], ["S", "2b", "1/3", "2/3", 0.8438]], "relaxed_in": "r²SCAN", "starting_structure": "a measured one from the Crystallography Open Database"}, "ground_state": {"method": "r²SCAN", "program": "dft", "energy_above_hull_meV_per_atom": 0, "magnetic_order": "none"}, "notes_on_the_results": {"notes": ["The field's k-mesh was a little too coarse. So HSE06's response is corrected by two thirds of the change that r²SCAN shows from that mesh to a converged one, since HSE06's electronic permittivity changed by about that share in our tests. Uncorrected, the mean electronic permittivity is 5.07."]}, "run_times": {"this_property": ["HSE06 single point (16 atoms, 25 k-points): 17 s on 16 vCPUs (AMD EPYC).", "HSE06 DFPT permittivity and Born charges with their ground state (16 atoms, 25 k-points): 3.8 min on 32 vCPUs (AMD EPYC).", "r²SCAN DFPT permittivity and Born charges with their ground state (16 atoms, 25 k-points): 34 s on 16 vCPUs (AMD EPYC).", "r²SCAN DFPT permittivity and Born charges with their ground state (16 atoms, 98 k-points, 98-point k-mesh for the density and further k-points of its own for the field's response): 71 s on 16 vCPUs (Intel Xeon).", "Together these used 2.5 vCPU-hours."]}}